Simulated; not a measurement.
{"formula": "Na2CuAsS4", "space_group": "I-4", "property": "band gap", "method": {"name": "HSE06, without phonons or spin–orbit coupling, but for the values that name the coupling", "program": "dft", "known_error": "In our tests on 80 compounds of Cu or Ag, HSE06 missed the measured gap by 0.35 eV on average, and was usually too narrow."}, "values": {"band_gap_eV": 2.39, "gap_type": "direct", "valence_top_at": "Γ", "conduction_bottom_at": "Γ", "least_direct_gap_eV": 2.39, "band_gap_with_spin_orbit_eV": 2.39}, "structure": {"cell": {"a": 6.449, "c": 8.512}, "sites": [["Na", "2a", 0, 0, 0], ["Na", "2c", 0, 0.5, 0.25], ["Cu", "2b", 0, 0, 0.5], ["As", "2d", 0, 0.5, 0.75], ["S", "8g", 0.1729, 0.271, 0.6103]], "relaxed_in": "r²SCAN", "starting_structure": "a calculated one from the Alexandria database"}, "ground_state": {"method": "r²SCAN", "program": "dft", "energy_above_hull_meV_per_atom": 28, "band_gap_eV": 1.57, "magnetic_order": "none"}, "notes_on_the_results": {"notes": ["Spin–orbit coupling doesn't change the gap in r²SCAN on this structure, and so is taken not to change HSE06's."]}, "run_times": {"this_property": ["HSE06 single point with band energies (8 atoms, 4×4×4 k-mesh, bands at 3 k-points): 15 s on 16 vCPUs (Intel Xeon).", "r²SCAN+SOC single point with band energies (8 atoms, 4×4×4 k-mesh, with a search for the band edges over many further k-points): 14 s on 16 vCPUs (Intel Xeon).", "Together these used 7.7 vCPU-minutes.", "Of these, the runs added for a study of the band edges with spin–orbit coupling (methods run: r²SCAN+SOC) used 3.7 vCPU-minutes.", "A calculation may also rest on runs that weren't added for it."]}}